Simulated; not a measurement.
{"formula": "La3Ag2", "space_group": "I4/mmm", "property": "electric field gradients and quadrupole couplings", "method": {"name": "r²SCAN", "program": "dft", "known_error": "In our tests on 74 crystals, none a known magnet or with a U, 83 quadrupole couplings lay typically 10% from the measured ones, but small ones can be far off, and in four salts with nearly degenerate d orbitals Fe's Mössbauer splittings were mostly 1.6 to 3 times too large."}, "notes": ["The gradients are for atoms at rest. Vzz is the tensor's principal value of largest size. A coupling is the size of eQVzz/h, for the isotope's tabulated quadrupole moment Q (Stone, IAEA, INDC(NDS)-0833, 2021). A site's number counts its element's sites in the structure's order.", "The gradients are those of the magnetic state, whose order, uneven filling of the orbitals or slight distortion can give a site a gradient or an asymmetry that the structure's symmetry forbids. Where it makes a site's atoms differ, the largest is given. An NQR line leaves out the hyperfine field of that order, which would split it.", "The remaining notes are on the crystal's structure and ground state.", "r²SCAN can give a metal moments that are too large, or that the real one lacks, and can choose the wrong order."], "caution": "Some of these results are doubtful; see the notes after them.", "values": {"sites": {"La1": {"Vzz_1e21_V_per_m2": 0.51, "asymmetry": 0.0, "Vzz_axis": "along c", "isotope": "139La", "quadrupole_coupling_size_MHz": 2.52, "highest_NQR_line_MHz": 0.541}, "La2": {"Vzz_1e21_V_per_m2": 2.66, "asymmetry": 0.0, "Vzz_axis": "along c", "isotope": "139La", "quadrupole_coupling_size_MHz": 13.3, "highest_NQR_line_MHz": 2.84}, "Ag": {"Vzz_1e21_V_per_m2": -1.78, "asymmetry": 0.0}}}, "structure": {"cell": {"a": 3.835, "c": 20.441}, "sites": [["La", "2a", 0, 0, 0], ["La", "4e", 0, 0, 0.1836], ["Ag", "4e", 0, 0, 0.4058]], "relaxed_in": "r²SCAN", "starting_structure": "a calculated one from the Alexandria database"}, "ground_state": {"method": "r²SCAN", "program": "dft", "energy_above_hull_meV_per_atom": 7, "magnetic_order": "antiferromagnetic"}, "notes_on_the_results": {"notes": ["At Ag, a coarser mesh of k-points may change the gradient by up to a quarter, or by 0.04 × 10²¹ V/m² where it is small."]}, "run_times": {"this_property": ["r²SCAN single point with electric field gradients, 2 runs (10 atoms, spin-polarised): 45 s (676 k-points) and 83 s (1,350 k-points) on 16 vCPUs (AMD EPYC)."]}}